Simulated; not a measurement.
{"series": "I on S in cubic ZnS", "what_changes": "the dopant's concentration, and with it the shape of its ordered array", "about": "These values are gathered from the members' own records, and the series may have further members that aren't given here. A pair of members is compared in the methods that have both. The methods disagree on it if two put it in opposite orders, each by more than any stated margin, and it's otherwise too close to tell if one is within that margin. Signs are counted likewise. A percentage is null where the mean size is within the margin. Agreement between methods doesn't show that they're right.", "quantities": [{"quantity": "free electrons for each dopant, with holes negative", "methods_and_checks": ["Plane-wave PAW calculations in VASP 6.6.1 (our patched build) of ordered supercells with the undoped lattice, on r²SCAN's structures (with rVV10 in a layered host), with no spin–orbit coupling. Our own script unfolds their bands onto the host's."], "members": [{"member": "1.56% of the S sites (4.0×10²⁰ cm⁻³)", "r²SCAN": 1.0, "TASK": 1.0, "LAK": 1.0}, {"member": "3.12% of the S sites (8.0×10²⁰ cm⁻³)", "note": "In TASK it mixes so much with the band that its mass is rough.", "HSE06": 1.0, "r²SCAN": 1.0, "TASK": 1.0, "LAK": 1.0}, {"member": "6.25% of the S sites (1.6×10²¹ cm⁻³)", "note": "In TASK a band edge isn't well defined.", "HSE06": 1.0, "r²SCAN": 1.0, "TASK": 1.0, "LAK": 1.0}], "agreement": {"margin": 0.15, "all methods": {"on_each_member's_sign": {"agree": 3, "disagree": 0}, "on_each_pair's_order": {"agree": 0, "disagree": 0, "too_close_to_tell": 3}}, "TASK against r²SCAN": {"on_each_member's_sign": {"agree": 3, "disagree": 0}, "on_each_pair's_order": {"agree": 0, "disagree": 0, "too_close_to_tell": 3}, "mean_difference": 0.0, "mean_absolute_difference_as_percent_of_the_mean_size": 0.0, "mean_absolute_difference_in_changes_between_members_as_percent_of_their_mean_size": null}, "LAK against r²SCAN": {"on_each_member's_sign": {"agree": 3, "disagree": 0}, "on_each_pair's_order": {"agree": 0, "disagree": 0, "too_close_to_tell": 3}, "mean_difference": 0.0, "mean_absolute_difference_as_percent_of_the_mean_size": 0.0, "mean_absolute_difference_in_changes_between_members_as_percent_of_their_mean_size": null}, "HSE06 against r²SCAN": {"on_each_member's_sign": {"agree": 2, "disagree": 0}, "on_each_pair's_order": {"agree": 0, "disagree": 0, "too_close_to_tell": 1}, "mean_difference": 0.0, "mean_absolute_difference_as_percent_of_the_mean_size": 0.0, "mean_absolute_difference_in_changes_between_members_as_percent_of_their_mean_size": null}}}, {"quantity": "the change in the gap between the host's band edges, at the undoped lattice, in eV", "methods_and_checks": ["Plane-wave PAW calculations in VASP 6.6.1 (our patched build) of ordered supercells with the undoped lattice, on r²SCAN's structures (with rVV10 in a layered host), with no spin–orbit coupling. Our own script unfolds their bands onto the host's. None of these functionals has the carriers' dynamical screening, which narrows a real doped crystal's gap, and only the hybrid has part of their exchange. The gap's narrowing by carriers missed our check: for Si in β-Ga₂O₃ and Zn in GaAs, HSE06 gave only about 12% of that inferred from measurements, and the meta-GGAs about 5%. For 11 isovalent dopants in tetrahedral hosts and In₂O₃, HSE06's change of gap, with the lattice free, always had the measured sign, and a median error of 0.02 eV, or 18% (15 to 34% in the meta-GGAs). It missed our check on the differences between one host's dopants. The array's shape matters. For 147 dopants in two shapes of cell, scaled to one concentration, r²SCAN's change of gap differed by a median of 0.012 eV (28% of it), and for one in ten by over 0.04 eV, or more than its own size. The edges are the host's own, at Γ and at Γ, and each is the mean of any states that the dopant splits, at one k-point of the cell. Its own states, a split-off one or another valley may lie further into the gap."], "members": [{"member": "1.56% of the S sites (4.0×10²⁰ cm⁻³)", "r²SCAN": -0.006, "TASK": -0.043, "LAK": -0.001}, {"member": "3.12% of the S sites (8.0×10²⁰ cm⁻³)", "note": "In TASK it mixes so much with the band that its mass is rough.", "HSE06": -0.091, "r²SCAN": -0.012, "TASK": -0.105, "LAK": -0.001}, {"member": "6.25% of the S sites (1.6×10²¹ cm⁻³)", "note": "In TASK a band edge isn't well defined.", "HSE06": -0.257, "r²SCAN": -0.117, "LAK": -0.107}], "agreement": {"margin": 0.01, "all methods": {"on_each_member's_sign": {"agree": 1, "disagree": 0, "too_close_to_tell": 2}, "on_each_pair's_order": {"agree": 2, "disagree": 0, "too_close_to_tell": 1}}, "LAK against r²SCAN": {"on_each_member's_sign": {"agree": 1, "disagree": 0, "too_close_to_tell": 2}, "on_each_pair's_order": {"agree": 2, "disagree": 0, "too_close_to_tell": 1}, "mean_difference": 0.00867, "mean_absolute_difference_as_percent_of_the_mean_size": 19.3, "mean_absolute_difference_in_changes_between_members_as_percent_of_their_mean_size": 5.4}, "TASK against r²SCAN": {"on_each_member's_sign": {"agree": 1, "disagree": 0, "too_close_to_tell": 1}, "on_each_pair's_order": {"agree": 0, "disagree": 0, "too_close_to_tell": 1}, "mean_difference": -0.065, "mean_absolute_difference_as_percent_of_the_mean_size": null, "mean_absolute_difference_in_changes_between_members_as_percent_of_their_mean_size": null}, "HSE06 against r²SCAN": {"on_each_member's_sign": {"agree": 2, "disagree": 0}, "on_each_pair's_order": {"agree": 1, "disagree": 0}, "mean_difference": -0.11, "mean_absolute_difference_as_percent_of_the_mean_size": 169.8, "mean_absolute_difference_in_changes_between_members_as_percent_of_their_mean_size": 58.1}}}, {"quantity": "the change in the gap once the lattice is free, in eV", "methods_and_checks": ["Plane-wave PAW calculations in VASP 6.6.1 (our patched build) of ordered supercells with the undoped lattice, on r²SCAN's structures (with rVV10 in a layered host), with no spin–orbit coupling. Our own script unfolds their bands onto the host's. None of these functionals has the carriers' dynamical screening, which narrows a real doped crystal's gap, and only the hybrid has part of their exchange. The gap's narrowing by carriers missed our check: for Si in β-Ga₂O₃ and Zn in GaAs, HSE06 gave only about 12% of that inferred from measurements, and the meta-GGAs about 5%. For 11 isovalent dopants in tetrahedral hosts and In₂O₃, HSE06's change of gap, with the lattice free, always had the measured sign, and a median error of 0.02 eV, or 18% (15 to 34% in the meta-GGAs). It missed our check on the differences between one host's dopants. The array's shape matters. For 147 dopants in two shapes of cell, scaled to one concentration, r²SCAN's change of gap differed by a median of 0.012 eV (28% of it), and for one in ten by over 0.04 eV, or more than its own size. The edges are the host's own, at Γ and at Γ, and each is the mean of any states that the dopant splits, at one k-point of the cell. Its own states, a split-off one or another valley may lie further into the gap. To that is added the undoped host's change of gap, in r²SCAN, under the strain that would free the doped cell."], "members": [{"member": "1.56% of the S sites (4.0×10²⁰ cm⁻³)", "r²SCAN": -0.059, "TASK": -0.096, "LAK": -0.054}, {"member": "3.12% of the S sites (8.0×10²⁰ cm⁻³)", "note": "In TASK it mixes so much with the band that its mass is rough.", "HSE06": -0.189, "r²SCAN": -0.111, "TASK": -0.204, "LAK": -0.1}, {"member": "6.25% of the S sites (1.6×10²¹ cm⁻³)", "note": "In TASK a band edge isn't well defined.", "HSE06": -0.425, "r²SCAN": -0.285, "LAK": -0.275}], "agreement": {"margin": 0.01, "all methods": {"on_each_member's_sign": {"agree": 3, "disagree": 0}, "on_each_pair's_order": {"agree": 3, "disagree": 0}}, "LAK against r²SCAN": {"on_each_member's_sign": {"agree": 3, "disagree": 0}, "on_each_pair's_order": {"agree": 3, "disagree": 0}, "mean_difference": 0.00867, "mean_absolute_difference_as_percent_of_the_mean_size": 5.7, "mean_absolute_difference_in_changes_between_members_as_percent_of_their_mean_size": 2.7}, "TASK against r²SCAN": {"on_each_member's_sign": {"agree": 2, "disagree": 0}, "on_each_pair's_order": {"agree": 1, "disagree": 0}, "mean_difference": -0.065, "mean_absolute_difference_as_percent_of_the_mean_size": 76.5, "mean_absolute_difference_in_changes_between_members_as_percent_of_their_mean_size": 107.7}, "HSE06 against r²SCAN": {"on_each_member's_sign": {"agree": 2, "disagree": 0}, "on_each_pair's_order": {"agree": 1, "disagree": 0}, "mean_difference": -0.109, "mean_absolute_difference_as_percent_of_the_mean_size": 55.1, "mean_absolute_difference_in_changes_between_members_as_percent_of_their_mean_size": 35.6}}}, {"quantity": "the Fermi level's depth into the conduction band, in eV", "methods_and_checks": ["Plane-wave PAW calculations in VASP 6.6.1 (our patched build) of ordered supercells with the undoped lattice, on r²SCAN's structures (with rVV10 in a layered host), with no spin–orbit coupling. Our own script unfolds their bands onto the host's. The rise of the absorption edge, or of the Fermi level over the valence edge, missed our check: for 10 donors in oxides and GaN, HSE06's was always above the measured one, by a median of 0.24 eV, or 82%, and the meta-GGAs' by 0.23 to 0.29 eV. It had the right order in 39 of the 41 pairs of one lab's samples that differ by over 0.05 eV. Between two shapes of cell, for 120 donors and acceptors in r²SCAN, the dopant's effect on the Fermi level differed by a median of 0.006 eV (2% of its depth), and for one in ten by over 0.04 eV (9%). Its effect on the mass differed by under 4% of the mass for nine in ten."], "members": [{"member": "1.56% of the S sites (4.0×10²⁰ cm⁻³)", "r²SCAN": 0.724, "TASK": 0.622, "LAK": 0.669}, {"member": "3.12% of the S sites (8.0×10²⁰ cm⁻³)", "note": "In TASK it mixes so much with the band that its mass is rough.", "HSE06": 1.029, "r²SCAN": 0.983, "TASK": 0.814, "LAK": 0.89}], "agreement": {"margin": 0.03, "all methods": {"on_each_member's_sign": {"agree": 2, "disagree": 0}, "on_each_pair's_order": {"agree": 1, "disagree": 0}}, "TASK against r²SCAN": {"on_each_member's_sign": {"agree": 2, "disagree": 0}, "on_each_pair's_order": {"agree": 1, "disagree": 0}, "mean_difference": -0.136, "mean_absolute_difference_as_percent_of_the_mean_size": 15.9, "mean_absolute_difference_in_changes_between_members_as_percent_of_their_mean_size": 25.9}, "LAK against r²SCAN": {"on_each_member's_sign": {"agree": 2, "disagree": 0}, "on_each_pair's_order": {"agree": 1, "disagree": 0}, "mean_difference": -0.074, "mean_absolute_difference_as_percent_of_the_mean_size": 8.7, "mean_absolute_difference_in_changes_between_members_as_percent_of_their_mean_size": 14.7}}}, {"quantity": "the electrons' optical mass, in free electron masses", "methods_and_checks": ["Plane-wave PAW calculations in VASP 6.6.1 (our patched build) of ordered supercells with the undoped lattice, on r²SCAN's structures (with rVV10 in a layered host), with no spin–orbit coupling. Our own script unfolds their bands onto the host's. The masses missed our check against measured plasma energies: for 10 pairs of host and dopant, HSE06's median error was 32%, and the meta-GGAs' 19 to 34%. In HSE06, Mo in In₂O₃ got no mass, and counts as a miss. P in Ge was within 1%, Sn in In₂O₃ about 10% too light, C in GaAs 45% too heavy, and Nb in SrTiO₃ 65% too light. Two labs' masses for Al in ZnO themselves differ by a factor of 1.8. Between two shapes of cell, for 120 donors and acceptors in r²SCAN, the dopant's effect on the Fermi level differed by a median of 0.006 eV (2% of its depth), and for one in ten by over 0.04 eV (9%). Its effect on the mass differed by under 4% of the mass for nine in ten."], "members": [{"member": "1.56% of the S sites (4.0×10²⁰ cm⁻³)", "r²SCAN": 0.361, "TASK": 0.402, "LAK": 0.378}, {"member": "3.12% of the S sites (8.0×10²⁰ cm⁻³)", "note": "In TASK it mixes so much with the band that its mass is rough.", "HSE06": 0.416, "r²SCAN": 0.453, "TASK": 0.463, "LAK": 0.462}], "agreement": {"margin": 0.03, "all methods": {"on_each_member's_sign": {"agree": 2, "disagree": 0}, "on_each_pair's_order": {"agree": 1, "disagree": 0}}, "TASK against r²SCAN": {"on_each_member's_sign": {"agree": 2, "disagree": 0}, "on_each_pair's_order": {"agree": 1, "disagree": 0}, "mean_difference": 0.0255, "mean_absolute_difference_as_percent_of_the_mean_size": 6.3, "mean_absolute_difference_in_changes_between_members_as_percent_of_their_mean_size": 33.7}, "LAK against r²SCAN": {"on_each_member's_sign": {"agree": 2, "disagree": 0}, "on_each_pair's_order": {"agree": 1, "disagree": 0}, "mean_difference": 0.013, "mean_absolute_difference_as_percent_of_the_mean_size": 3.2, "mean_absolute_difference_in_changes_between_members_as_percent_of_their_mean_size": 8.7}}}, {"quantity": "the electrons' optical mass over that of the undoped host's rigid bands with as many, less one, in %", "methods_and_checks": ["Plane-wave PAW calculations in VASP 6.6.1 (our patched build) of ordered supercells with the undoped lattice, on r²SCAN's structures (with rVV10 in a layered host), with no spin–orbit coupling. Our own script unfolds their bands onto the host's. Between two shapes of cell, for 120 donors and acceptors in r²SCAN, the dopant's effect on the Fermi level differed by a median of 0.006 eV (2% of its depth), and for one in ten by over 0.04 eV (9%). Its effect on the mass differed by under 4% of the mass for nine in ten."], "members": [{"member": "1.56% of the S sites (4.0×10²⁰ cm⁻³)", "r²SCAN": 1.0, "TASK": 1.0, "LAK": 1.0}, {"member": "3.12% of the S sites (8.0×10²⁰ cm⁻³)", "note": "In TASK it mixes so much with the band that its mass is rough.", "HSE06": -2.0, "r²SCAN": 0.0, "TASK": -5.0, "LAK": 0.0}], "agreement": {"margin": 8.0, "all methods": {"on_each_member's_sign": {"agree": 0, "disagree": 0, "too_close_to_tell": 2}, "on_each_pair's_order": {"agree": 0, "disagree": 0, "too_close_to_tell": 1}}, "TASK against r²SCAN": {"on_each_member's_sign": {"agree": 0, "disagree": 0, "too_close_to_tell": 2}, "on_each_pair's_order": {"agree": 0, "disagree": 0, "too_close_to_tell": 1}, "mean_difference": -2.5, "mean_absolute_difference_as_percent_of_the_mean_size": null, "mean_absolute_difference_in_changes_between_members_as_percent_of_their_mean_size": null}, "LAK against r²SCAN": {"on_each_member's_sign": {"agree": 0, "disagree": 0, "too_close_to_tell": 2}, "on_each_pair's_order": {"agree": 0, "disagree": 0, "too_close_to_tell": 1}, "mean_difference": 0.0, "mean_absolute_difference_as_percent_of_the_mean_size": null, "mean_absolute_difference_in_changes_between_members_as_percent_of_their_mean_size": null}}}, {"quantity": "the rise of the vertical absorption edge with electrons, at the undoped lattice, in eV", "methods_and_checks": ["Plane-wave PAW calculations in VASP 6.6.1 (our patched build) of ordered supercells with the undoped lattice, on r²SCAN's structures (with rVV10 in a layered host), with no spin–orbit coupling. Our own script unfolds their bands onto the host's. None of these functionals has the carriers' dynamical screening, which narrows a real doped crystal's gap, and only the hybrid has part of their exchange. The rise of the absorption edge, or of the Fermi level over the valence edge, missed our check: for 10 donors in oxides and GaN, HSE06's was always above the measured one, by a median of 0.24 eV, or 82%, and the meta-GGAs' by 0.23 to 0.29 eV. It had the right order in 39 of the 41 pairs of one lab's samples that differ by over 0.05 eV."], "members": [{"member": "1.56% of the S sites (4.0×10²⁰ cm⁻³)", "r²SCAN": 0.779, "TASK": 0.643, "LAK": 0.729}, {"member": "3.12% of the S sites (8.0×10²⁰ cm⁻³)", "note": "In TASK it mixes so much with the band that its mass is rough.", "HSE06": 1.037, "r²SCAN": 1.068, "TASK": 0.805, "LAK": 0.982}], "agreement": {"margin": 0.03, "all methods": {"on_each_member's_sign": {"agree": 2, "disagree": 0}, "on_each_pair's_order": {"agree": 1, "disagree": 0}}, "TASK against r²SCAN": {"on_each_member's_sign": {"agree": 2, "disagree": 0}, "on_each_pair's_order": {"agree": 1, "disagree": 0}, "mean_difference": -0.2, "mean_absolute_difference_as_percent_of_the_mean_size": 21.6, "mean_absolute_difference_in_changes_between_members_as_percent_of_their_mean_size": 43.9}, "LAK against r²SCAN": {"on_each_member's_sign": {"agree": 2, "disagree": 0}, "on_each_pair's_order": {"agree": 1, "disagree": 0}, "mean_difference": -0.068, "mean_absolute_difference_as_percent_of_the_mean_size": 7.4, "mean_absolute_difference_in_changes_between_members_as_percent_of_their_mean_size": 12.5}}}, {"quantity": "the lattice's mean linear strain over the dopants' density, in Å³", "methods_and_checks": [{"for": ["1.56% of the S sites (4.0×10²⁰ cm⁻³)"], "about": "r²SCAN in VASP 6.6.1 (our patched build): the stress of an ordered supercell, relaxed at the undoped lattice, over the host's stiffness. Against measured lattices, for 17 dopants in Si, Ge, diamond, GaAs, GaSb and two oxides, the median error in the strain over the dopants' density was 0.25 Å³, or 9%, with every sign right, which passed our check. In those oxides, Nb's in SrTiO₃ was 1% too large, and Sn's in In₂O₃ 37% too small. It has no layered host."}, {"for": ["3.12% of the S sites (8.0×10²⁰ cm⁻³)", "6.25% of the S sites (1.6×10²¹ cm⁻³)"], "about": "r²SCAN in VASP 6.6.1 (our patched build): the stress of an ordered supercell, relaxed at the undoped lattice, over the host's stiffness. Against measured lattices, for 17 dopants in Si, Ge, diamond, GaAs, GaSb and two oxides, the median error in the strain over the dopants' density was 0.25 Å³, or 9%, with every sign right, which passed our check. In those oxides, Nb's in SrTiO₃ was 1% too large, and Sn's in In₂O₃ 37% too small. It has no layered host. "}], "members": [{"member": "1.56% of the S sites (4.0×10²⁰ cm⁻³)", "r²SCAN": 9.57}, {"member": "3.12% of the S sites (8.0×10²⁰ cm⁻³)", "note": "In TASK it mixes so much with the band that its mass is rough.", "r²SCAN": 8.87}, {"member": "6.25% of the S sites (1.6×10²¹ cm⁻³)", "note": "In TASK a band edge isn't well defined.", "r²SCAN": 7.56}]}]}